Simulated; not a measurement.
{"formula": "Sc6Co2Sb", "space_group": "Immm", "property": "a calculation that gave no result", "of": {"calculation": "a Mössbauer calculation", "settings": {"element": "Sb"}}, "method": {"name": "a Mössbauer calculation, for the crystal as relaxed in r²SCAN", "program": "dft"}, "notes": ["The remaining notes are on the crystal's structure and ground state.", "r²SCAN puts the magnetic metals Cr, Fe and Co too low in energy beside many of their compounds, so one that has been made can seem unstable, most of all where that element is among its competing phases."], "caution": "The crystal's structure or ground state is in some doubt; see the notes after the results.", "structure": {"cell": {"a": 8.881, "b": 8.889, "c": 9.216}, "sites": [["Sc", "8l", 0, 0.2838, 0.2352], ["Sc", "8m", 0.1901, 0, 0.1763], ["Sc", "8n", 0.2834, 0.3143, 0], ["Co", "4g", 0, 0.1551, 0], ["Co", "4i", 0, 0, 0.3816], ["Sb", "2b", 0, 0.5, 0.5], ["Sb", "2d", 0.5, 0, 0.5]], "relaxed_in": "r²SCAN", "starting_structure": "a calculated one from the Alexandria database"}, "ground_state": {"method": "r²SCAN", "program": "dft", "energy_above_hull_meV_per_atom": 46, "magnetic_order": "antiferromagnetic"}, "notes_on_the_results": {"notes": ["The electrons settled in another state when they were calculated again.", "The remaining notes are on the crystal's structure and ground state.", "DFT often gives a metal weak moments that the real one lacks, so this one's may not be real."]}, "run_times": {"this_calculation": ["r²SCAN single point with electric field gradients, 2 runs (36 atoms, 128 k-points, spin-polarised): 6.4 to 6.8 min each on 16 vCPUs (AMD EPYC)."]}}